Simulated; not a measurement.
{"series": "Ions by the loss of Cl from BEtₙCl, in the gas", "what_changes": "the number of Et ligands, n", "about": "These values are gathered from the members' own records, and the series may have further members that aren't given here. A pair of members is compared in the methods that have both. The methods disagree on it if two put it in opposite orders, each by more than any stated margin, and it's otherwise too close to tell if one is within that margin. Signs are counted likewise. A percentage is null where the mean size is within the margin. Agreement between methods doesn't show that they're right.", "quantities": [{"quantity": "the threshold at 0 K of dissociative attachment, with the electron on what is lost, in eV", "methods_and_checks": ["A threshold is the least energy that an electron has to bring for the parts at rest, with no barrier or resonance calculated, and a negative one means that the step gives out energy. Single points in PySCF, in a triple-zeta basis with diffuse functions (quadruple zeta for CCSD(T)), on ωB97X-D3(BJ) structures, with a shared spin–orbit shift and, unless the value is vertical, zero-point energy. A member may never have been made. Each ion has the lowest form that any start reached. Other isomers weren't searched for, and may lie lower. Thresholds of attachment aren't checked against measurements."], "members": [{"member": "e⁻ + BCl → B + Cl⁻", "ωB97M-V": 1.75, "PBE0-D3(BJ)": 1.73, "r²SCAN-D4": 1.68, "B2GP-PLYP-D3(BJ)": 1.62, "CCSD(T)": 1.68}, {"member": "e⁻ + BEtCl → BEt + Cl⁻", "ωB97M-V": 0.46, "PBE0-D3(BJ)": 0.9, "r²SCAN-D4": 1.0, "B2GP-PLYP-D3(BJ)": 0.67, "CCSD(T)": 0.47}, {"member": "e⁻ + BEt2Cl → BEt2 + Cl⁻", "ωB97M-V": 1.86, "PBE0-D3(BJ)": 1.77, "r²SCAN-D4": 1.67, "B2GP-PLYP-D3(BJ)": 1.79, "CCSD(T)": 1.83}], "agreement": {"margin": 0.05, "all methods": {"on_each_member's_sign": {"agree": 3, "disagree": 0}, "on_each_pair's_order": {"agree": 2, "disagree": 0, "too_close_to_tell": 1}}, "PBE0-D3(BJ) against ωB97M-V": {"on_each_member's_sign": {"agree": 3, "disagree": 0}, "on_each_pair's_order": {"agree": 2, "disagree": 0, "too_close_to_tell": 1}, "mean_difference": 0.11, "mean_absolute_difference_as_percent_of_the_mean_size": 13.5, "mean_absolute_difference_in_changes_between_members_as_percent_of_their_mean_size": 37.9}, "r²SCAN-D4 against ωB97M-V": {"on_each_member's_sign": {"agree": 3, "disagree": 0}, "on_each_pair's_order": {"agree": 2, "disagree": 0, "too_close_to_tell": 1}, "mean_difference": 0.0933, "mean_absolute_difference_as_percent_of_the_mean_size": 19.7, "mean_absolute_difference_in_changes_between_members_as_percent_of_their_mean_size": 52.1}, "B2GP-PLYP-D3(BJ) against ωB97M-V": {"on_each_member's_sign": {"agree": 3, "disagree": 0}, "on_each_pair's_order": {"agree": 3, "disagree": 0}, "mean_difference": 0.00333, "mean_absolute_difference_as_percent_of_the_mean_size": 10.1, "mean_absolute_difference_in_changes_between_members_as_percent_of_their_mean_size": 24.3}, "CCSD(T) against ωB97M-V": {"on_each_member's_sign": {"agree": 3, "disagree": 0}, "on_each_pair's_order": {"agree": 3, "disagree": 0}, "mean_difference": -0.03, "mean_absolute_difference_as_percent_of_the_mean_size": 2.7, "mean_absolute_difference_in_changes_between_members_as_percent_of_their_mean_size": 5.7}}}, {"quantity": "the threshold at 0 K of dissociative ionisation, in eV", "methods_and_checks": ["A threshold is the least energy that an electron has to bring for the parts at rest, with no barrier or resonance calculated, and a negative one means that the step gives out energy. Single points in PySCF, in a triple-zeta basis with diffuse functions (quadruple zeta for CCSD(T)), on ωB97X-D3(BJ) structures, with a shared spin–orbit shift and, unless the value is vertical, zero-point energy. A member may never have been made. Each ion has the lowest form that any start reached. Other isomers weren't searched for, and may lie lower. The check that follows covers only the members that are marked as within it. On 16 measured thresholds of dissociative ionisation (of halomethanes, three hydrides and three carbonyls), ωB97M-V is off by a mean of 0.25 eV (2.1%), which passes the limit of 3% that was set beforehand, as do its trends."], "members": [{"member": "e⁻ + BCl → B⁺ + Cl + 2 e⁻", "ωB97M-V": 13.59, "PBE0-D3(BJ)": 13.89, "r²SCAN-D4": 14.02, "B2GP-PLYP-D3(BJ)": 13.59, "CCSD(T)": 13.44}, {"member": "e⁻ + BEtCl → BEt⁺ (rearranged) + Cl + 2 e⁻", "note": "BEt⁺ has 1 new B–C contact at a bonding distance (1.81 Å). So this value isn't comparable with an intact ion's."}, {"member": "e⁻ + BEt2Cl → BEt2⁺ + Cl + 2 e⁻", "ωB97M-V": 11.18, "PBE0-D3(BJ)": 11.21, "r²SCAN-D4": 11.21, "B2GP-PLYP-D3(BJ)": 11.13, "CCSD(T)": 11.28}]}, {"quantity": "the threshold at 0 K of dissociative attachment, with the electron on what remains, in eV", "methods_and_checks": ["A threshold is the least energy that an electron has to bring for the parts at rest, with no barrier or resonance calculated, and a negative one means that the step gives out energy. Single points in PySCF, in a triple-zeta basis with diffuse functions (quadruple zeta for CCSD(T)), on ωB97X-D3(BJ) structures, with a shared spin–orbit shift and, unless the value is vertical, zero-point energy. A member may never have been made. Each ion has the lowest form that any start reached. Other isomers weren't searched for, and may lie lower. Thresholds of attachment aren't checked against measurements."], "members": [{"member": "e⁻ + BCl → B⁻ + Cl", "ωB97M-V": 5.02, "PBE0-D3(BJ)": 4.78, "r²SCAN-D4": 4.68, "B2GP-PLYP-D3(BJ)": 4.91, "CCSD(T)": 4.95}, {"member": "e⁻ + BEt2Cl → BEt2⁻ + Cl", "ωB97M-V": 5.17, "PBE0-D3(BJ)": 5.18, "r²SCAN-D4": 5.17, "B2GP-PLYP-D3(BJ)": 5.12, "CCSD(T)": 4.98}], "agreement": {"margin": 0.05, "all methods": {"on_each_member's_sign": {"agree": 2, "disagree": 0}, "on_each_pair's_order": {"agree": 0, "disagree": 0, "too_close_to_tell": 1}}, "PBE0-D3(BJ) against ωB97M-V": {"on_each_member's_sign": {"agree": 2, "disagree": 0}, "on_each_pair's_order": {"agree": 1, "disagree": 0}, "mean_difference": -0.115, "mean_absolute_difference_as_percent_of_the_mean_size": 2.5, "mean_absolute_difference_in_changes_between_members_as_percent_of_their_mean_size": 166.7}, "r²SCAN-D4 against ωB97M-V": {"on_each_member's_sign": {"agree": 2, "disagree": 0}, "on_each_pair's_order": {"agree": 1, "disagree": 0}, "mean_difference": -0.17, "mean_absolute_difference_as_percent_of_the_mean_size": 3.3, "mean_absolute_difference_in_changes_between_members_as_percent_of_their_mean_size": 226.7}, "B2GP-PLYP-D3(BJ) against ωB97M-V": {"on_each_member's_sign": {"agree": 2, "disagree": 0}, "on_each_pair's_order": {"agree": 1, "disagree": 0}, "mean_difference": -0.08, "mean_absolute_difference_as_percent_of_the_mean_size": 1.6, "mean_absolute_difference_in_changes_between_members_as_percent_of_their_mean_size": 40.0}, "CCSD(T) against ωB97M-V": {"on_each_member's_sign": {"agree": 2, "disagree": 0}, "on_each_pair's_order": {"agree": 0, "disagree": 0, "too_close_to_tell": 1}, "mean_difference": -0.13, "mean_absolute_difference_as_percent_of_the_mean_size": 2.6, "mean_absolute_difference_in_changes_between_members_as_percent_of_their_mean_size": 80.0}}}]}